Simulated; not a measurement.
{"reaction": "GeH3(tBu) → GeH2 + isobutane", "what": "Reductive elimination of H–tBu from (tert-butyl)germane, in the gas", "ligands": {"tBu": "tert-butyl"}, "about": "Each species is calculated as one uncharged molecule in vacuum, in its lowest form found, whatever its form in a real solid, liquid or vapour. Molecules are chosen to fill series, and some have never been made.", "series": ["Reductive elimination of H–tBu from MH3(tBu), in the gas", "Reductive elimination of H–X from GeH3X, in the gas"], "method": {"program": "The DFT code, in Gaussian basis sets, with all electrons and scalar relativity (X2C).", "structures": "Shapes, conformers and spins were searched with the learned potential OrbMol-v2. The lowest few of each spin were then relaxed in PBE0-D3(BJ), which also gave the harmonic vibrations. That used x2c-TZVPPall on C and H, and the energies' basis on other atoms.", "energies": "Single points on those structures, each with a search for lower electronic states, in x2c-TZVPPall (quadruple zeta from K on) with added diffuse functions, and with no counterpoise correction. Open shells are unrestricted, and so is a singlet where that lowers it. Each species has the spin that is lowest in ωB97M-V, which is the main method. ωB97M(2) is a double hybrid.", "CCSD(T)": "On restricted Hartree–Fock orbitals, in x2c-TZVPPall, plus MP2's change on going to x2c-QZVPPall with added diffuse functions. Hf to Hg instead have cc-pwCVTZ-PP and cc-pwCVQZ-PP, with core potentials. The valence is correlated, with any shells just under it, and the rest is frozen. It isn't extrapolated to a complete basis.", "thermal_terms": "An ideal gas at 1 bar, of rigid rotors with PBE0-D3(BJ)'s unscaled harmonic vibrations. The entropy of modes under about 100 cm⁻¹ is damped by Grimme's formula. Only one conformer counts, so entropies and free energies of floppy molecules are rough. All the methods share these terms, and the spin–orbit shift.", "charges_and_bond_orders": "Intrinsic charges and spin populations come from the DFT code's own form of intrinsic atomic orbitals, and bond orders are Wiberg–Mayer indices in similar orbitals.", "spin_orbit_coupling": "Only degenerate radicals' first-order lowering is counted, from their PBE0 orbitals, or for a free atom from the DFT code's built-in PBE atom."}, "check_against_measurements": "This reaction counts as unchecked, as the check had too few cases like it. On 16 measured enthalpies of reductive elimination (of H2, CH4, SiH4 or a halogen, mostly from groups 13 and 14), ωB97M-V is off by a mean of 11 kJ/mol (3.7%), and passes the marks that were set beforehand.", "check_of_the_search": "Of 139 random reactions that were searched again, with 2.5 times the effort and other random starts, 0 of 263 species and 2 of 32 saddles came out over 4 kJ/mol lower. The largest fall in a barrier was 41 kJ/mol (13%). The reaction enthalpies moved by a mean of 0.1 kJ/mol (0.04%). That leaves out 1 whose repeat hadn't ended.", "products_less_reactants": {"enthalpy_at_298_K_kJ_per_mol": {"ωB97M-V": 124.2, "PBE0-D3(BJ)": 137.6, "r²SCAN-D4": 144.0, "ωB97M(2)": 135.9, "CCSD(T)": 133.0}, "agreement": "The 5 values agree on its sign. They span 20 kJ/mol, or 16% of ωB97M-V's.", "its_parts_kJ_per_mol": {"ωB97M-V electronic energy": 125.6, "spin–orbit shift": 0.0, "PBE0-D3(BJ) zero-point energy": -4.7, "heating to 298 K": 3.3}, "PBE0-D3(BJ)_entropy_at_298_K_J_per_mol_K": 160, "ωB97M-V_Gibbs_energy_at_1_bar_kJ_per_mol": {"298 K": 77, "500 K": 45, "700 K": 14}, "D3(BJ)_dispersion's_part_of_PBE0's_value_kJ_per_mol": 11.6}, "barrier": {"path": "One step, in the reactant's spin, in which a hydrogen moves from the centre to the ligand, which leaves. No other mechanism was searched, and one may be faster.", "search": "It's the lowest found in 16 tries with the learned potential OrbMol-v2, refined in PBE0-D3(BJ). Only the potential's own saddle, which lies close by, was followed downhill to both sides.", "check_against_measurements": "A check on 9 measured activation energies (of β-hydride elimination from alkyls of B, Al and Ga, and of the decay of SiH4, Si2H6 and GeH4) missed its marks, as only 5 gave a saddle in PBE0. With ωB97M-V added for such saddles, 9 of the same cases give one, and ωB97M-V is off by a mean of 10 kJ/mol (6.3%), and most on Si2H6, whose saddle lies under its products. Its changes between like molecules are 83% off, and too few are clear for a verdict.", "from_the_separate_reactants_to_the_saddle_without_tunnelling": {"enthalpy_at_298_K_kJ_per_mol": {"ωB97M-V": 249.3, "PBE0-D3(BJ)": 233.2, "r²SCAN-D4": 220.4, "ωB97M(2)": 250.1, "CCSD(T)": 234.0}, "agreement": "The 5 values agree on its sign. They span 30 kJ/mol, or 12% of ωB97M-V's.", "its_parts_kJ_per_mol": {"ωB97M-V electronic energy": 255.2, "spin–orbit shift": 0.0, "PBE0-D3(BJ) zero-point energy": -6.2, "heating to 298 K": 0.3}, "PBE0-D3(BJ)_entropy_at_298_K_J_per_mol_K": 14, "ωB97M-V_Gibbs_energy_at_1_bar_kJ_per_mol": {"298 K": 245, "500 K": 243, "700 K": 241}, "D3(BJ)_dispersion's_part_of_PBE0's_value_kJ_per_mol": -0.9}, "saddle_in_PBE0-D3(BJ)": {"imaginary_wavenumber_cm⁻¹": 1005, "breaking": [{"bond": "Ge–H", "length_Å": 1.522, "order": 0.78}, {"bond": "Ge–C", "length_Å": 2.438, "order": 0.71}], "forming": [{"bond": "C–H", "length_Å": 1.727, "order": 0.17}], "moving_hydrogen's_intrinsic_charge_e": 0.04, "centre's_intrinsic_charge_e": 0.09, "atoms_Å": "Ge 0.000 0.000 0.000; H -1.147 -0.862 -0.540; H -0.533 1.265 0.658; H 0.803 -0.842 0.999; C -0.731 1.253 2.933; C -1.484 0.487 1.871; C -2.704 1.225 1.372; C -1.843 -0.904 2.350; H 0.187 0.740 3.224; H -1.358 1.343 3.830; H -0.469 2.263 2.612; H -2.470 2.235 1.029; H -3.434 1.314 2.188; H -3.190 0.691 0.554; H -2.525 -0.808 3.211; H -2.356 -1.484 1.584; H -0.969 -1.464 2.681"}}, "rates": {"method": "Transition-state theory for this one path, with no tunnelling or recrossing. It's capped where the step or its reverse would outrun the collisions of hard spheres 5 Å across. It's the forward rate alone, in the high-pressure limit, so a small molecule at a reactor's pressure can be far slower, and a surface far faster. The rates aren't checked against measurements, and an error of 10 kJ/mol changes one 8-fold at 300 °C. The methods share their entropies, whose error can be tenfold too, and isn't in the spread.", "200 °C": {"log10_of_the_rate_per_s": {"ωB97M-V": -13.9, "PBE0-D3(BJ)": -12.1, "r²SCAN-D4": -10.7, "ωB97M(2)": -13.9, "CCSD(T)": -12.2}, "spread_across_methods_in_powers_of_ten": 3.3, "in_ωB97M-V": {"set_by": "the saddle", "ΔH_kJ_per_mol": 249, "log10_of_the_prefactor_of_exp(−ΔH/RT)_per_s": 13.6}}, "300 °C": {"log10_of_the_rate_per_s": {"ωB97M-V": -9.0, "PBE0-D3(BJ)": -7.5, "r²SCAN-D4": -6.4, "ωB97M(2)": -9.1, "CCSD(T)": -7.6}, "spread_across_methods_in_powers_of_ten": 2.7, "in_ωB97M-V": {"set_by": "the saddle", "ΔH_kJ_per_mol": 248, "log10_of_the_prefactor_of_exp(−ΔH/RT)_per_s": 13.6}}, "400 °C": {"log10_of_the_rate_per_s": {"ωB97M-V": -5.6, "PBE0-D3(BJ)": -4.3, "r²SCAN-D4": -3.3, "ωB97M(2)": -5.6, "CCSD(T)": -4.4}, "spread_across_methods_in_powers_of_ten": 2.3, "in_ωB97M-V": {"set_by": "the saddle", "ΔH_kJ_per_mol": 248, "log10_of_the_prefactor_of_exp(−ΔH/RT)_per_s": 13.7}}}, "species": [{"species": "GeH3(tBu)", "name": "(tert-butyl)germane", "formula": "C4H12Ge", "spin": "singlet", "starts_relaxed": {"by the learned potential": 16, "by DFT, until clearly higher": 1}, "in_PBE0-D3(BJ)": {"bonds_to_the_centre": [{"ligand": "H", "count": 3, "distances_Å": {"Ge–H": 1.533}, "bond_order": 0.96, "relaxed_force_constant_N_per_m": 262, "ligand's_intrinsic_charge_e": -0.09}, {"ligand": "tBu", "count": 1, "distances_Å": {"Ge–C": 1.972}, "bond_order": 0.89, "relaxed_force_constant_N_per_m": 235, "ligand's_intrinsic_charge_e": -0.17}], "angles_degrees": {"C–Ge–H": [110], "H–Ge–H": [109]}, "centre's_charge_e": {"intrinsic": 0.45, "Bader": 1.4}, "dipole_moment_D": 0.84, "highest_filled_level_eV": -7.67, "orbital_gap_eV": 7.39, "zero_point_energy_kJ_per_mol": 378.5, "entropy_at_298_K_J_per_mol_K": 354, "strongest_harmonic_infrared_bands_[cm⁻¹,km/mol]": [[821, 163], [2121, 96], [2130, 283], [3021, 112], [3090, 74]], "atoms_Å": "Ge 0.000 0.000 0.000; H -0.697 -0.801 -1.106; H 0.417 1.361 -0.568; H 1.260 -0.755 0.437; C -0.495 1.046 2.610; C -1.215 0.244 1.534; C -2.456 0.993 1.063; C -1.605 -1.126 2.075; H 0.403 0.535 2.964; H -1.154 1.193 3.474; H -0.200 2.035 2.250; H -2.207 1.980 0.665; H -3.147 1.140 1.901; H -2.993 0.443 0.287; H -2.282 -1.014 2.929; H -2.121 -1.728 1.323; H -0.734 -1.690 2.417"}}, {"species": "GeH2", "name": "germylene", "formula": "H2Ge", "spin": "singlet", "spins_tried": ["singlet", "triplet"], "starts_relaxed": {"by the learned potential": 18, "by DFT, until clearly higher": 6}, "in_PBE0-D3(BJ)": {"bonds_to_the_centre": [{"ligand": "H", "count": 2, "distances_Å": {"Ge–H": 1.589}, "bond_order": 0.99, "relaxed_force_constant_N_per_m": 214, "ligand's_intrinsic_charge_e": -0.1}], "angles_degrees": {"H–Ge–H": [91]}, "centre's_charge_e": {"intrinsic": 0.2, "Bader": 0.81}, "dipole_moment_D": 0.24, "highest_filled_level_eV": -6.96, "orbital_gap_eV": 3.93, "zero_point_energy_kJ_per_mol": 28.4, "entropy_at_298_K_J_per_mol_K": 220, "strongest_harmonic_infrared_bands_[cm⁻¹,km/mol]": [[932, 56], [1906, 318], [1917, 357]], "atoms_Å": "Ge 0.000 0.000 0.000; H 1.074 0.072 -1.170; H 0.936 -0.985 0.825"}}, {"species": "isobutane", "name": "isobutane", "formula": "C4H10", "smiles": "CC(C)C", "spin": "singlet"}], "run_times": ["search over shapes, conformers and spins, with the learned potential OrbMol-v2, 3 runs (3 to 17 atoms): 16 to 55 s each on 4 vCPUs (AMD EPYC).", "PBE0-D3(BJ) relaxations and vibrations, in the DFT code (17 atoms): 93 s on 8 vCPUs (AMD EPYC).", "single points in four functionals, with PBE0's charges and bond orders, in the DFT code, 2 runs (17 atoms): 84 to 86 s each on 8 vCPUs (AMD EPYC).", "PBE0-D3(BJ) relaxations and vibrations, in the DFT code, 2 runs (3 to 14 atoms): 26 to 44 s each on 4 vCPUs (AMD EPYC).", "single points in four functionals, with PBE0's charges and bond orders, in the DFT code, 2 runs (3 to 14 atoms): 13 to 52 s each on 4 vCPUs (AMD EPYC).", "CCSD(T) in a triple-zeta basis, and MP2 in a quadruple-zeta one, in the DFT code, 3 runs (14 to 17 atoms): 26 to 100 s each on 16 vCPUs (AMD EPYC).", "CCSD(T) in a triple-zeta basis, and MP2 in a quadruple-zeta one, in the DFT code (3 atoms): 5 s on 4 vCPUs (AMD EPYC).", "search for the saddle point, with the learned potential OrbMol-v2 (17 atoms): 171 s on 4 vCPUs (AMD EPYC).", "PBE0-D3(BJ) saddle search and vibrations, in the DFT code (17 atoms): 75 s on 8 vCPUs (AMD EPYC)."]}